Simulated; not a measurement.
{"material": "amorphous Ge₄₀Si₂₇Se₃₃", "family": "infrared chalcogenide glasses", "design": {"base": "Se", "second": "Si", "second_percent": 27, "third": "Ge", "third_percent": 40, "fourth": null, "fourth_percent": 0}, "nominal_atomic_percent": {"Ge": 40.0, "Se": 33.0, "Si": 27.0}, "method": "One cell of this glass, which learned potentials quenched from the melt and DFT then relaxed. One cell's values scatter about the glass's. The melts were cooled under a load, which was chosen to bring six trial glasses near their measured densities. So fast a quench leaves more disorder than a real glass has, and the composition may really crystallise or unmix. VASP then calculated the cells in r²SCAN+rVV10 at one k-point, without spin. A cell counts as relaxed if no force is over 0.15 eV/Å. A learned potential proposes how the ions follow a strain or a field, and directions in which it slides are pinned. That can leave one cell's modulus a fifth too high. The moduli are Voigt's averages, an upper bound. Neighbours are counted within 0.4 Å of the sum of their covalent radii but not across four-membered rings, and their means are over the atoms. The mean bond length averages each kind of bond's median. The formation energy is from the elements' crystals and molecules, whose runs had their own cutoff and k-meshes, with no correction. The electrons' responses are plain r²SCAN's. The spectrum is of independent electrons on a finer mesh, with the empty bands raised by HSE06's shift. Tauc's line is fitted where α is 100,000 to 400,000 per cm. The index is at 1550 nm, from that spectrum alone. The index leaves out the defects' absorption, below the Tauc gap or under 0.25 eV in r²SCAN. A nearly gapless cell's index can be a fifth from the others'.", "check_against_measurements": {"summary": "Against measurements on chalcogenide films and glasses, this method's mean error, and its root-mean-square error in a change, were: density 3% low and 4% (32 cases, and 1 with no value); Young's modulus 14% low and 20% (32 cases); index 7% high and 11% (18 cases); dielectric constant κ 4% high and 24% (8 cases, and 2 with no value); Tauc gap 22% low and 29% (27 cases). Over amorphous materials of all sorts, they were 1% high and 2% for 50 bond lengths, and 1% high and 13% for 53 coordination numbers. Between like materials the Tauc gap did no better than predicting no change. There were too few cases to judge dielectric constant κ. No formation energy or thermal conductivity was compared.", "properties": {"density": {"bar": "met", "least_change_taken_as_resolved": "10%"}, "Young's modulus": {"bar": "missed, with an error in a change of 20%, against a bar of 13% and 44% for predicting no change", "least_change_taken_as_resolved": "22%"}, "refractive index": {"bar": "missed, with an error in a change of 11%, against a bar of 3.5% and 22% for predicting no change", "least_change_taken_as_resolved": "13%"}, "mean bond length": {"bar": "missed, with an error in a change of 2.7% among films, against a bar of 2% and 22% for predicting no change", "least_change_taken_as_resolved": "4%"}, "mean coordination number": {"bar": "missed, with an error in a change of 13% (15% among films), against a bar of 10% and 69% for predicting no change", "least_change_taken_as_resolved": "17%"}}, "failed": {"Tauc gap, between like materials": "an error in a change of 29%, against a bar of 9% and 24% for predicting no change"}}, "atoms_in_the_cell": {"Ge": 40, "Se": 33, "Si": 27}, "density_g_per_cm3": 4.125, "youngs_modulus_gpa": 48.164, "mean_coordination": 3.36, "mean_bond_length_angstrom": 2.402, "formation_energy_ev_per_atom": -0.061, "bulk_modulus_gpa": 30.313, "shear_modulus_gpa": 19.497, "failures": [], "structure_from_the_learned_potential": {"cubic_cell_side_angstrom": 13.653, "positions_angstrom": {"Ge": [[6.711, 12.396, 13.458], [1.869, 11.37, 7.648], [5.844, 2.47, 9.026], [8.87, 1.781, 12.796], [8.236, 4.103, 12.043], [6.096, 1.038, 4.46], [13.352, 7.436, 8.932], [7.735, 3.846, 9.659], [5.082, 12.318, 1.619], [13.613, 11.419, 9.332], [12.788, 2.331, 12.983], [4.991, 2.332, 12.973], [9.906, 12.592, 7.819], [13.296, 8.183, 11.315], [7.764, 1.684, 2.838], [10.187, 5.415, 12.87], [1.297, 4.986, 12.317], [0.214, 10.495, 11.713], [3.589, 4.149, 11.342], [6.865, 1.598, 6.849], [9.019, 13.576, 11.232], [6.433, 4.202, 0.137], [10.866, 7.496, 11.335], [1.568, 13.014, 5.746], [11.565, 4.239, 9.525], [9.903, 11.484, 12.103], [2.482, 10.997, 12.722], [12.202, 11.895, 12.85], [10.803, 1.869, 0.606], [6.721, 12.865, 11.026], [2.828, 1.407, 0.212], [13.398, 0.216, 12.035], [12.752, 0.114, 9.715], [10.365, 0.653, 9.425], [10.038, 4.047, 1.369], [7.015, 1.054, 0.544], [3.831, 11.869, 9.061], [2.728, 7.871, 10.164], [9.642, 0.309, 3.679], [12.459, 4.476, 11.877]], "Se": [[5.067, 6.111, 0.498], [13.047, 10.596, 4.577], [8.464, 11.846, 3.858], [4.795, 10.862, 4.865], [13.113, 7.144, 5.352], [2.035, 9.134, 6.879], [7.105, 5.429, 3.772], [9.241, 7.318, 0.504], [7.497, 8.78, 10.815], [6.645, 8.86, 2.326], [13.501, 3.988, 8.171], [5.13, 8.416, 7.788], [3.823, 7.322, 3.771], [3.892, 10.117, 10.87], [1.382, 11.319, 2.051], [7.487, 5.764, 8.233], [10.033, 8.578, 3.79], [8.552, 10.994, 0.335], [1.254, 4.783, 1.092], [3.653, 5.216, 7.42], [10.931, 6.528, 9.023], [12.797, 8.096, 1.65], [11.216, 5.129, 3.092], [11.804, 11.696, 1.547], [8.567, 9.133, 7.116], [7.426, 12.789, 7.227], [4.326, 2.283, 3.45], [1.651, 7.405, 12.486], [11.298, 13.133, 5.89], [4.775, 6.347, 10.829], [9.03, 2.65, 6.485], [13.334, 2.483, 4.668], [3.379, 0.755, 6.577]], "Si": [[3.444, 10.619, 1.368], [11.551, 0.22, 2.165], [13.486, 9.178, 6.307], [4.551, 9.373, 3.075], [1.754, 13.229, 3.293], [5.317, 6.277, 8.556], [10.135, 10.194, 8.402], [9.656, 9.577, 10.653], [2.437, 1.548, 8.513], [0.844, 2.543, 0.961], [3.666, 3.494, 8.963], [13.282, 0.774, 6.181], [3.233, 0.2, 10.285], [3.629, 0.483, 2.224], [6.255, 11.705, 8.979], [6.959, 9.462, 8.706], [5.308, 1.088, 10.878], [12.309, 8.627, 3.802], [10.741, 7.159, 2.167], [5.715, 6.782, 2.566], [0.029, 1.173, 2.791], [0.119, 1.707, 8.263], [6.197, 12.343, 3.755], [12.389, 9.629, 8.279], [7.755, 3.95, 2.147], [9.702, 2.843, 8.69], [2.111, 13.403, 12.287]]}}, "structure_relaxed_by_dft": {"cubic_cell_side_angstrom": 13.615, "positions_angstrom": {"Ge": [[6.665, 12.331, 13.445], [1.868, 11.345, 7.649], [5.845, 2.46, 8.987], [8.834, 1.838, 12.771], [8.258, 4.203, 12.006], [6.093, 1.069, 4.367], [13.331, 7.351, 8.826], [7.746, 3.826, 9.65], [5.031, 12.305, 1.644], [13.573, 11.394, 9.316], [12.712, 2.332, 12.957], [5.065, 2.282, 12.969], [9.911, 12.506, 7.771], [13.315, 8.133, 11.219], [7.837, 1.65, 2.77], [10.194, 5.467, 12.875], [1.218, 4.92, 12.256], [0.216, 10.447, 11.704], [3.599, 4.156, 11.382], [6.849, 1.584, 6.791], [8.973, 13.561, 11.252], [6.427, 4.269, 0.069], [10.884, 7.513, 11.384], [1.59, 12.98, 5.712], [11.568, 4.199, 9.475], [9.864, 11.464, 12.102], [2.475, 10.984, 12.658], [12.155, 11.821, 12.89], [10.749, 1.906, 0.672], [6.687, 12.797, 11.019], [2.822, 1.479, 0.159], [13.325, 0.198, 12.043], [12.713, 0.126, 9.709], [10.325, 0.593, 9.404], [10.001, 4.122, 1.394], [6.976, 1.029, 0.534], [3.859, 11.787, 9.05], [2.761, 7.77, 10.15], [9.671, 0.434, 4.006], [12.349, 4.457, 11.817]], "Se": [[4.895, 6.029, 0.521], [13.521, 10.433, 4.42], [8.383, 11.844, 3.795], [4.687, 10.85, 4.897], [13.116, 7.073, 5.302], [2.074, 9.063, 7.012], [6.986, 5.388, 3.755], [9.039, 7.347, 0.599], [7.555, 8.653, 10.741], [6.47, 8.851, 2.314], [13.541, 3.996, 8.133], [5.194, 8.371, 7.679], [3.673, 7.286, 3.759], [3.932, 10.055, 10.874], [1.259, 11.521, 1.827], [7.499, 5.649, 8.089], [10.148, 8.802, 3.829], [8.42, 10.798, 0.265], [1.129, 4.817, 1.098], [3.629, 5.214, 7.416], [10.879, 6.505, 9.045], [12.698, 8.046, 1.522], [11.004, 5.248, 3.213], [11.618, 11.694, 1.602], [8.606, 9.088, 7.049], [7.379, 12.705, 7.125], [4.32, 2.368, 3.368], [1.676, 7.357, 12.477], [11.524, 12.659, 5.977], [4.895, 6.318, 10.773], [9.083, 2.549, 6.46], [13.136, 2.46, 4.702], [3.379, 0.815, 6.494]], "Si": [[3.338, 10.66, 1.374], [11.444, 0.249, 2.258], [13.544, 9.092, 6.266], [4.389, 9.364, 3.1], [1.73, 13.274, 3.252], [5.363, 6.247, 8.499], [10.15, 10.148, 8.377], [9.681, 9.566, 10.631], [2.444, 1.553, 8.461], [0.81, 2.574, 0.964], [3.655, 3.5, 8.968], [13.205, 0.696, 6.162], [3.239, 0.185, 10.234], [3.61, 0.543, 2.184], [6.297, 11.638, 8.941], [7.01, 9.38, 8.649], [5.311, 1.078, 10.839], [12.42, 8.601, 3.707], [10.586, 7.268, 2.2], [5.586, 6.748, 2.57], [13.578, 1.203, 2.795], [0.131, 1.698, 8.217], [6.146, 12.306, 3.784], [12.406, 9.588, 8.215], [7.7, 3.947, 2.106], [9.704, 2.798, 8.68], [2.11, 13.39, 12.241]]}}, "run_times": ["melt and quench on a learned NEP in LAMMPS, and an anneal on PET-MAD-S 1.6, 6 runs (100 atoms): 963 to 1,608 s each on 4 vCPUs (AMD EPYC).", "r²SCAN+rVV10 relaxation in VASP, 6 runs (100 atoms): 253 to 1,063 s each on 16 vCPUs (AMD EPYC, Intel Xeon).", "r²SCAN response to a field in VASP, 4 runs (100 atoms): 1,010 to 2,305 s each on 16 vCPUs (AMD EPYC, Intel Xeon).", "r²SCAN+rVV10 force constants in VASP, 4 runs (100 atoms): 399 to 435 s each on 16 vCPUs (AMD EPYC).", "r²SCAN+rVV10 elastic constants in VASP, 6 runs (100 atoms): 454 to 1,036 s each on 16 vCPUs (AMD EPYC, Intel Xeon).", "HSE06 levels in VASP, 4 runs (100 atoms): 91 to 171 s each on 16 vCPUs (AMD EPYC, Intel Xeon).", "r²SCAN optical spectrum in VASP, 4 runs (100 atoms): 275 to 347 s each on 16 vCPUs (AMD EPYC, Intel Xeon)."]}